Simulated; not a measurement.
{"formula": "Sb2O3", "space_group": "Pccn", "property": "point defect", "of": {"defect": "interstitial O"}, "method": {"name": "HSE06 supercell at one k-point, with the atoms held where r²SCAN left them after a search in PBEsol, and corrected for its size", "program": "VASP 6.6.1, with our DFT code for the band gap and the permittivities, and pydefect 0.10.1 for the correction", "known_error": "This sort of defect wasn't checked systematically, but donors' levels deeper than 0.1 eV were 0.3 eV from measured ones on average, and anion vacancies' 0.5 eV."}, "notes": ["VASP then ran HSE06 on four of the defect's structures and on the perfect cell, with the atoms held. Those are the states that were stable in r²SCAN or might become so, and the hybrid hasn't tested any other charge. The valence-band top is the perfect cell's highest level, moved by r²SCAN's step from its k-point to the true top, and the gap of 3.2 eV is HSE06's by our DFT code. These values leave out spin–orbit coupling, which hardly changes the ground state's gap.", "Only its likeliest places were calculated, so a lower one may have been missed. Only the nearest neighbours are listed, so longer bonds may be left out.", "The remaining notes are on the crystal's structure and ground state.", "The gap in r²SCAN is typically 20 to 30% too narrow, by our tests."], "caution": "Some of these results are doubtful; see the notes after them.", "structure": {"cell": {"a": 5.029, "b": 12.519, "c": 5.438}, "sites": [["Sb", "8e", 0.0465, 0.1274, 0.1786], ["O", "4c", 0.25, 0.25, 0.5247], ["O", "8e", 0.152, 0.0592, 0.8567]], "relaxed_in": "r²SCAN", "starting_structure": "a measured one from the Crystallography Open Database"}, "values": {"host_band_gap_eV": 3.19, "stable_charges": [0, -2], "further_charges_may_be_stable": true, "transition_levels": [{"charges": "0/-2", "above_valence_band_eV": 1.63, "below_conduction_band_eV": 1.56}]}, "ground_state": {"method": "r²SCAN", "program": "our DFT code", "energy_above_hull_meV_per_atom": 0, "magnetic_order": "none"}, "notes_on_the_results": {"notes": ["Charges from 0 to −2 were calculated, in a supercell of 80 atoms whose images lie 10.9 Å apart. There, at one mean-value k-point, away from Γ, VASP relaxed eleven defect structures with PBEsol, and then, with r²SCAN, the best at each charge that the defect held. A relaxation stops, often at its first step in the second functional, once it is predicted to gain under 4 meV more in the first or 8 meV in the second, and that gain is counted. One that runs out of steps may have up to 50 meV left. The size correction (after Kumagai and Oba) uses a static permittivity taken as 13 to over 200 by axis. In our DFT code's perturbation theory with r²SCAN a polar vibration is too near zero in frequency to fix the permittivity, and that vibration is taken as real and very soft.", "As the Fermi level rises through the gap, the defect's charge goes from 0 to −2. (0/−2) lies 1.63 eV above the valence-band top and 1.56 eV below the conduction-band bottom. It takes more than one electron at once (negative U), and there the charge −1 lies 0.30 eV higher. No positive state was found to be stable in the gap.", "Counting from the valence-band top, the study from r²SCAN's energies, in the same gap, has (0/−2) at 1.58 eV.", "At a charge of −2, it has 2 Sb at 2.01 to 2.10 Å. At a charge of 0, it has 2 Sb at 1.87 to 2.26 Å.", "At a charge of −2, HSE06 leaves a force of 0.7 eV/Å, net of any in the perfect cell, on an atom, so that state might gain up to some tenths of an eV by relaxing.", "No run was made at a positive charge, since the search stops where PBEsol shows no level of the defect's own for more holes, so such a state isn't ruled out.", "HSE06 often makes so wide a gap too narrow, by a few tenths of an eV or, in the widest, by over 2 eV, so levels may lie further from one edge or both than is given, and one just inside the true gap may be missed.", "Another form of this crystal is 2 meV per atom lower, so this one may be unstable to a distortion that this supercell can't hold.", "The remaining notes are on the crystal's structure and ground state.", "The crystal's relaxation moved far from the starting structure."]}, "run_times": {"this_property": ["Our DFT code, r²SCAN single point, 2 runs (20 atoms): 8 s (36 k-points) and 15 s (120 k-points) on 4 vCPUs (AMD EPYC).", "Our DFT code, HSE06 single point (20 atoms, 36 k-points): 53 s on 16 vCPUs (AMD EPYC).", "Our DFT code, r²SCAN single point with band energies (20 atoms, 64 k-points, bands at 4 k-points): 12 s on 4 vCPUs (AMD EPYC).", "Our DFT code, r²SCAN DFPT Γ-point phonons, permittivity and Born charges with their ground state (20 atoms, 48 k-points, further k-points of its own for the field's response): 69 s on 16 vCPUs (AMD EPYC).", "Our DFT code, r²SCAN DFPT Γ-point phonons with their ground state (20 atoms, 160 k-points): 1.7 min on 16 vCPUs (AMD EPYC).", "pydefect, finite-size charge corrections, 16 runs: 3 to 19 s each on 4 vCPUs, summing to 89 s.", "Its runs, timed or not, include those on the perfect crystal, and the semilocal search for the defect's structures."]}}